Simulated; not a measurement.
{"title": "Si₃H₈(g) + H* → SiH₃* + Si₂H₆(g), at a surface Si atom on H-covered Si(001)-2×1, strained by −1.5% in its plane", "sort": "exchange with a surface group", "process": "epitaxy on Si from the vapour, or its doping, pretreatment or contamination", "equation": "Si₃H₈(g) + H* → SiH₃* + Si₂H₆(g)", "surface": "H-covered Si(001)-2×1, strained by −1.5% in its plane: rows of dimers, eight to a cell. Each dangling bond bears H. The site is a surface Si atom. In the equation, * marks a group on the surface.", "molecules": ["trisilane"], "series": [{"series": "exchange with a surface group, as the strain changes (reaction: Si₃H₈(g) + H* → SiH₃* + Si₂H₆(g); crystal: Si; face: (001)-2×1; cover of the other sites: H; at a surface Si atom)", "what_changes": "the strain", "here": "strained by −1.5% in its plane"}, {"series": "exchange with a surface group, as the reaction changes (crystal: Si; face: (001)-2×1; cover of the other sites: H; strain: strained by −1.5% in its plane; at a surface Si atom)", "what_changes": "the reaction", "here": "Si₃H₈(g) + H* → SiH₃* + Si₂H₆(g)"}], "method": {"slab": "The slab has 7 atomic layers, and was built, before its strain, at the bulk's r²SCAN+rVV10 lattice constants. Its lowest two layers are held, as is the underside's ending of H. The top's reconstruction and cover were chosen, and weren't tested against others. For this record DFT relaxed all but the 64 held atoms of the slab's 160 (Si₁₁₂H₄₈), in a periodic cell of 15.14 by 15.14 Å at 90° (2.29 nm²) that is 27.5 Å high.", "dft": "Plane-wave PAW DFT in our DFT code, with a cutoff of 510 eV (around which the plane waves fade out), the single k-point (0.25, 0.25), Gaussian smearing of 0.02 eV and a dipole correction. Each gas is one molecule in a box, at the same cutoff. Structures were converged on r²SCAN+rVV10's own forces, to 0.03 eV/Å unless a doubt says otherwise, by our optimiser, in which a learned potential only chooses the next point. Each energy is then a single point with a search for lower electronic states, magnetic ones included. The values in HSE06-D3(BJ), rev-vdW-DF2, RPBE and ωB97M-V are such single points on r²SCAN+rVV10's structures, and not those methods' own minima or saddles. RPBE has no dispersion term, so can put a state that dispersion binds, as it does a large adsorbed molecule, far too high.", "search": "Paths were searched with the potential PET-MAD (PET-MAD-S 1.6, learned from r²SCAN without spin), with D3(BJ) added. From 2 choices of reacting atoms it relaxed 144 poses with the bonds half made, tried to climb from 24 of them to saddles, and drove the bonds from 10 other starts, and found 13 paths, repeats included. The choices were of these sorts: the two bonds swap partners; the molecule's Si atom gives one of its own H atoms to the leaving group, and takes the surface's. 2 of the lowest paths were then tried in DFT. The record gives one that runs downhill from the gas if there is one, and otherwise the lowest, preferring those without side reactions. Each saddle has a negative curvature in DFT, and was followed down on both sides. A lower path, or another reaction altogether, may exist. Any barrier between the gas and the path's start wasn't searched for in DFT.", "clusters": "A value “on a cluster” is the slab's in ωB97M-V, plus the named method's less ωB97M-V's on H18Si7, which is cut from each structure around the reacting atoms, with H on its 8 cut bonds. A gas is its own cluster. Those runs are our DFT code's, all-electron and scalar-relativistic, with the functionals in x2c-TZVPPall with added diffuse functions, and with no counterpoise correction. CCSD(T) is on restricted Hartree–Fock orbitals, with a frozen core and frozen natural orbitals, in x2c-TZVPPall, and MP2 adds the step to x2c-QZVPPall with diffuse functions, without extrapolating. Whatever the cluster leaves out, such as most of a molecule's binding by dispersion, stays the hybrid's. As a test of the cut, the change from r²SCAN+rVV10 to ωB97M-V in the barrier differs by 0.10 eV between cluster and slab, or 5% of that value.", "zero_point_terms": "They are harmonic, from the vibrations of 17 atoms at and around the reacting bonds, with all the others held. Each is for r²SCAN+rVV10's own states, and needn't suit a method whose value is between others.", "warnings": "The optimiser's points go through the program's interface for dynamics, which can warn of a trajectory's energy whenever the search jumps to an unrelated structure. A real change of electronic state at a given structure shows against its single point, and is then listed as a doubt."}, "known_errors": ["This sort of step hasn't been checked against measurements. Where 17 of our saddles' energies from the gas were set against experiments, mostly for small molecules on silicon and metals, r²SCAN+rVV10 was off by 0.38 eV on average (70% of their mean size), and too low in 16. On the same structures the error was 0.30 eV (55%) in rev-vdW-DF2, 0.28 eV (51%) in RPBE.", "In 94 random steps of this kind, a second search with two to four times the tries found a path more than 0.1 eV lower, or one with no barrier, in 6, where barriers averaged 1.0 eV. Six slower ones hadn't ended, and neither search can find a mechanism that wasn't among its routes.", "On our structures, mostly of non-metals, VASP's single points repeated 133 of r²SCAN+rVV10's barriers to 0.008 eV on average (1% of their mean size), and 159 reaction energies to 0.012 eV (1%). A finer k-mesh moved such values by under 0.01 eV on average (under 1%), and by 0.17 eV at most.", "Energies are electronic ones, extrapolated to no smearing, with no zero-point, thermal or entropy terms and no spin–orbit coupling. They hold for this slab and coverage, and the slab's size wasn't varied for this case."], "doubts": ["Some of these results are doubtful; see the notes after them."], "reacting_bonds": {"site_and_mechanism": "the molecule's Si atom gives one of its own H atoms to the leaving group, and takes the surface's", "bonds_to_form": ["Si162–Si11", "Si162–H159", "H163–Si161"], "bonds_to_break": ["Si162–Si161", "Si162–H163", "Si11–H159"]}, "outcome": "One saddle was found on the path.", "values": [{"quantity": "barrier", "definition": "The energy of the saddle less that of the adsorbed complex. The path itself starts 1.73 eV above the latter, and no barrier between those two was calculated.", "eV": {"r²SCAN+rVV10": 1.95, "CCSD(T) on a cluster": 2.14, "HSE06-D3(BJ)": 1.99, "rev-vdW-DF2": 1.78, "RPBE": 1.42, "ωB97M-V": 2.04}, "agreement": "The slab's 4 methods with dispersion span 0.26 eV, or 13% of r²SCAN+rVV10's value.", "zero_point_term_to_add_eV": {"r²SCAN+rVV10": -0.06}}, {"quantity": "saddle's energy from the gas", "definition": "The energy of the saddle less that of the reactants apart. It's negative where the saddle lies below the gas's level.", "eV": {"r²SCAN+rVV10": 1.54, "CCSD(T) on a cluster": 1.56, "HSE06-D3(BJ)": 1.35, "rev-vdW-DF2": 1.35, "RPBE": 1.89, "ωB97M-V": 1.45}, "agreement": "The slab's 4 methods with dispersion agree on the sign, and span 0.19 eV, or 12% of r²SCAN+rVV10's value. RPBE, without dispersion, has the same sign as r²SCAN+rVV10.", "zero_point_term_to_add_eV": {"r²SCAN+rVV10": -0.03}}, {"quantity": "reverse barrier", "definition": "The energy of the saddle less that of the path's end.", "eV": {"r²SCAN+rVV10": 2.05, "CCSD(T) on a cluster": 2.25, "HSE06-D3(BJ)": 2.12, "rev-vdW-DF2": 1.92, "RPBE": 1.67, "ωB97M-V": 2.13}, "agreement": "The slab's 4 methods with dispersion span 0.21 eV, or 10% of r²SCAN+rVV10's value.", "zero_point_term_to_add_eV": {"r²SCAN+rVV10": -0.05}}, {"quantity": "largest rise", "definition": "Each method's own largest rise from one state to a later one, between the reactants and the products, among the states that it calculated. In r²SCAN+rVV10 it's from the adsorbed complex to the saddle.", "eV": {"r²SCAN+rVV10": 1.95, "CCSD(T) on a cluster": 2.14, "HSE06-D3(BJ)": 1.99, "rev-vdW-DF2": 1.78, "RPBE": 1.89, "ωB97M-V": 2.04}, "agreement": "The slab's 4 methods with dispersion span 0.26 eV, or 13% of r²SCAN+rVV10's value.", "zero_point_term_to_add_eV": {"r²SCAN+rVV10": -0.06}}, {"quantity": "adsorption energy", "definition": "The energy of the adsorbed complex less that of the reactants apart. It's negative where the gas binds, before it reacts. Only places near the reacting sites were searched.", "eV": {"r²SCAN+rVV10": -0.41, "CCSD(T) on a cluster": -0.58, "HSE06-D3(BJ)": -0.65, "rev-vdW-DF2": -0.43, "RPBE": 0.47, "ωB97M-V": -0.59}, "agreement": "The slab's 4 methods with dispersion agree on the sign, and span 0.24 eV, or 59% of r²SCAN+rVV10's value. RPBE, without dispersion, has the opposite sign to r²SCAN+rVV10.", "zero_point_term_to_add_eV": {"r²SCAN+rVV10": 0.04}}, {"quantity": "reaction energy", "definition": "The energy of the products apart less that of the reactants apart. It's negative where the step releases energy. The surface after was relaxed from this path's end, and may not be in its lowest form.", "eV": {"r²SCAN+rVV10": -0.23, "CCSD(T) on a cluster": -0.28, "HSE06-D3(BJ)": -0.33, "rev-vdW-DF2": -0.26, "RPBE": -0.06, "ωB97M-V": -0.27}, "agreement": "The slab's 4 methods with dispersion agree on the sign, and span 0.10 eV, or 43% of r²SCAN+rVV10's value. RPBE, without dispersion, has the same sign as r²SCAN+rVV10.", "zero_point_term_to_add_eV": {"r²SCAN+rVV10": 0.0}}, {"quantity": "reaction energy before anything leaves", "definition": "The energy of the path's end less that of the reactants apart.", "eV": {"r²SCAN+rVV10": -0.51, "CCSD(T) on a cluster": -0.69, "HSE06-D3(BJ)": -0.77, "rev-vdW-DF2": -0.56, "RPBE": 0.22, "ωB97M-V": -0.68}, "agreement": "The slab's 4 methods with dispersion agree on the sign, and span 0.26 eV, or 51% of r²SCAN+rVV10's value. RPBE, without dispersion, has the opposite sign to r²SCAN+rVV10.", "zero_point_term_to_add_eV": {"r²SCAN+rVV10": 0.03}}, {"quantity": "desorption energy of what leaves", "definition": "The energy of the products apart less that of the path's end. It includes the surface's relaxation afterwards, and no barrier to it was searched for.", "eV": {"r²SCAN+rVV10": 0.29, "CCSD(T) on a cluster": 0.41, "HSE06-D3(BJ)": 0.45, "rev-vdW-DF2": 0.31, "RPBE": -0.28, "ωB97M-V": 0.41}, "agreement": "The slab's 4 methods with dispersion agree on the sign, and span 0.16 eV, or 55% of r²SCAN+rVV10's value. RPBE, without dispersion, has the opposite sign to r²SCAN+rVV10.", "zero_point_term_to_add_eV": {"r²SCAN+rVV10": -0.03}}], "rate_constants": {"about": "log₁₀ of rates in s⁻¹ over one saddle at one site, by harmonic transition-state theory. Each takes its method's energies, and r²SCAN+rVV10's quantum vibrations of the atoms that the zero-point terms cover, with those under 50 cm⁻¹ raised to that. The spread is that of the methods with dispersion. It isn't the whole error, since tunnelling, other paths, anharmonic motion and the other atoms' entropy are left out. None is given where a barrier is too low for the theory, or from a molecule that the method binds by under 3kT. They haven't been checked against measurements, and aren't rates of growth or etching.", "tables": [{"of": "From the gas over the saddle. It's for a free site and an ideal gas at 1 Torr, and holds while adsorbed molecules mostly desorb again. None is given where they would mostly fill the site.", "rates": [{"celsius": 400, "log10_per_second": {"r²SCAN+rVV10": -10.5, "CCSD(T) on a cluster": -10.7, "HSE06-D3(BJ)": -9.1, "rev-vdW-DF2": -9.1, "RPBE": -13.1, "ωB97M-V": -9.9}, "spread_in_decades": 1.6}, {"celsius": 600, "log10_per_second": {"r²SCAN+rVV10": -7.7, "CCSD(T) on a cluster": -7.9, "HSE06-D3(BJ)": -6.6, "rev-vdW-DF2": -6.7, "RPBE": -9.7, "ωB97M-V": -7.2}, "spread_in_decades": 1.3}, {"celsius": 800, "log10_per_second": {"r²SCAN+rVV10": -5.9, "CCSD(T) on a cluster": -6.0, "HSE06-D3(BJ)": -5.0, "rev-vdW-DF2": -5.1, "RPBE": -7.6, "ωB97M-V": -5.5}, "spread_in_decades": 1.0}, {"celsius": 1000, "log10_per_second": {"r²SCAN+rVV10": -4.7, "CCSD(T) on a cluster": -4.8, "HSE06-D3(BJ)": -3.9, "rev-vdW-DF2": -4.0, "RPBE": -6.1, "ωB97M-V": -4.3}, "spread_in_decades": 0.9}]}, {"of": "From the adsorbed complex over the saddle. The molecule can desorb instead, so this doesn't rank gases by how readily they react.", "rates": [{"celsius": 400, "log10_per_second": {"r²SCAN+rVV10": -1.3, "CCSD(T) on a cluster": -2.7, "HSE06-D3(BJ)": -1.6, "rev-vdW-DF2": 0.0, "RPBE": null, "ωB97M-V": -2.0}, "spread_in_decades": 2.7}, {"celsius": 600, "log10_per_second": {"r²SCAN+rVV10": 2.0, "CCSD(T) on a cluster": 0.9, "HSE06-D3(BJ)": 1.7, "rev-vdW-DF2": 3.0, "RPBE": null, "ωB97M-V": 1.5}, "spread_in_decades": 2.1}, {"celsius": 800, "log10_per_second": {"r²SCAN+rVV10": 4.1, "CCSD(T) on a cluster": 3.1, "HSE06-D3(BJ)": 3.8, "rev-vdW-DF2": 4.8, "RPBE": null, "ωB97M-V": 3.6}, "spread_in_decades": 1.7}, {"celsius": 1000, "log10_per_second": {"r²SCAN+rVV10": 5.5, "CCSD(T) on a cluster": 4.7, "HSE06-D3(BJ)": 5.3, "rev-vdW-DF2": 6.1, "RPBE": null, "ωB97M-V": 5.1}, "spread_in_decades": 1.4}]}, {"of": "Backwards from the path's end over the saddle. The molecule can desorb instead, so this doesn't rank gases by how readily they react.", "rates": [{"celsius": 400, "log10_per_second": {"r²SCAN+rVV10": -3.2, "CCSD(T) on a cluster": -4.7, "HSE06-D3(BJ)": -3.7, "rev-vdW-DF2": -2.2, "RPBE": null, "ωB97M-V": -3.8}, "spread_in_decades": 2.5}, {"celsius": 600, "log10_per_second": {"r²SCAN+rVV10": 0.2, "CCSD(T) on a cluster": -0.9, "HSE06-D3(BJ)": -0.2, "rev-vdW-DF2": 1.0, "RPBE": null, "ωB97M-V": -0.2}, "spread_in_decades": 1.9}, {"celsius": 800, "log10_per_second": {"r²SCAN+rVV10": null, "CCSD(T) on a cluster": 1.5, "HSE06-D3(BJ)": 2.1, "rev-vdW-DF2": null, "RPBE": null, "ωB97M-V": 2.0}}, {"celsius": 1000, "log10_per_second": {"r²SCAN+rVV10": null, "CCSD(T) on a cluster": 3.1, "HSE06-D3(BJ)": 3.6, "rev-vdW-DF2": null, "RPBE": null, "ωB97M-V": 3.6}}]}]}, "states": {"about": "All of these are r²SCAN+rVV10's, unless a key names another method. An atom's number is its place in the cell, and a bonded neighbour is any atom within about 1.3 times the sum of the covalent radii, which at a saddle can be a mere contact. Energies count from the surface before the step, with any arriving gas far away. An imaginary wavenumber is from DFT's curvature along a direction that the optimiser's model gave, so its size is a lower limit. Stiff vibrations are the harmonic ones above 1300 cm⁻¹, of the atoms around the reacting bonds alone. Bader's charges are left out where their basins were doubtful, and on a slab with covalent bonds between like atoms, where their signs can mislead. Löwdin's are on another scale, and are too positive by the electrons that their orbitals miss, as their mean shows. A slab's gap and edges are those of the whole thin slab at its k-points, surface states and underside included, so they aren't the material's own. Those points omit Γ, so they can overstate even the slab's gap, and serve only to compare states. Where a molecule has no bound empty level, its LUMO is a state of its box. The dipole is the whole cell's, and is positive where its positive end is on top.", "in_order": [{"state": "the surface before the step", "is": "a minimum", "lengths_Å": {"Si11–H159": 1.49}, "stiff_vibrations_per_cm": [2156, 2163], "bonded_neighbours_Å": {"Si11": "H159 1.49, Si23 2.34, Si27 2.34, Si12 2.40", "H159": "Si11 1.49"}, "loewdin_charges_e": {"Si11": 0.15, "H159": -0.04, "mean of all atoms": 0.04}, "gap_eV": {"r²SCAN+rVV10": 1.93, "HSE06-D3(BJ)": 2.41}, "band_edges_from_the_vacuum_eV": {"r²SCAN+rVV10": {"highest_filled": -5.28, "lowest_empty": -3.35}, "HSE06-D3(BJ)": {"highest_filled": -5.54, "lowest_empty": -3.13}}, "dipole_e_Å": 0.24}, {"state": "the arriving gas", "is": "a molecule of Si₃H₈", "lengths_Å": {"H163–Si161": 3.19, "Si162–Si161": 2.34, "Si162–H163": 1.48}, "stiff_vibrations_per_cm": [2191, 2198, 2209, 2213, 2217, 2218, 2220, 2222], "bonded_neighbours_Å": {"Si161": "H171 1.49, H170 1.49, Si162 2.34, Si166 2.34", "Si162": "H163 1.48, H165 1.49, H164 1.49, Si161 2.34", "H163": "Si162 1.48"}, "loewdin_charges_e": {"Si161": 0.24, "Si162": 0.4, "H163": -0.06, "mean of all atoms": 0.05}, "homo_lumo_gap_eV": {"r²SCAN+rVV10": 6.35, "HSE06-D3(BJ)": 6.88}}, {"state": "the adsorbed complex", "is": "a minimum off the path, the lowest that was found with the gas whole, which may lie at another site", "energy_eV": -0.41, "lengths_Å": {"H163–Si161": 3.19, "Si162–Si161": 2.34, "Si162–H163": 1.49, "Si166–H151": 2.72, "Si161–H151": 2.78}, "bonded_neighbours_Å": {"H151": "Si7 1.49", "Si161": "H170 1.49, H171 1.49, Si162 2.34, Si166 2.35", "Si162": "H164 1.49, H163 1.49, H165 1.49, Si161 2.34", "H163": "Si162 1.49", "Si166": "H168 1.49, H167 1.49, H169 1.49, Si161 2.35"}, "loewdin_charges_e": {"H151": -0.08, "Si161": 0.22, "Si162": 0.39, "H163": -0.08, "Si166": 0.38, "mean of all atoms": 0.04}, "gap_eV": {"r²SCAN+rVV10": 1.93, "HSE06-D3(BJ)": 2.41}, "dipole_e_Å": 0.2}, {"state": "the path's start", "is": "a minimum", "energy_eV": 1.32, "lengths_Å": {"Si162–Si11": 4.21, "Si162–H159": 3.34, "H163–Si161": 2.02, "Si162–Si161": 2.51, "Si162–H163": 1.52, "Si11–H159": 1.49}}, {"state": "the saddle", "is": "a saddle", "energy_eV": 1.54, "lengths_Å": {"Si162–Si11": 3.5, "Si162–H159": 2.08, "H163–Si161": 1.6, "Si162–Si161": 2.87, "Si162–H163": 1.71, "Si11–H159": 1.52}, "angles_deg": {"Si161–Si162–Si11": 140, "H163–Si162–Si11": 167, "H159–Si11–Si162": 16, "Si161–Si162–H159": 145, "H163–Si162–H159": 173, "Si11–H159–Si162": 152, "Si162–Si161–H163": 31, "Si162–H163–Si161": 121}, "imaginary_wavenumber_per_cm": 46, "bonded_neighbours_Å": {"Si11": "H159 1.52, Si23 2.34, Si27 2.34, Si12 2.40", "H159": "Si11 1.52", "Si161": "H171 1.48, H170 1.49, H163 1.60, Si166 2.33, Si162 2.87", "Si162": "H164 1.52, H165 1.52, H163 1.71, Si161 2.87", "H163": "Si161 1.60, Si162 1.71"}, "loewdin_charges_e": {"Si11": 0.2, "H159": -0.08, "Si161": 0.49, "Si162": 0.1, "H163": -0.06, "mean of all atoms": 0.04}, "gap_eV": {"r²SCAN+rVV10": 1.92, "HSE06-D3(BJ)": 2.4}, "dipole_e_Å": 0.24}, {"state": "the path's end", "is": "a minimum", "energy_eV": -0.51, "lengths_Å": {"Si162–Si11": 2.33, "Si162–H159": 1.48, "H163–Si161": 1.48, "Si162–Si161": 5.52, "Si162–H163": 4.27, "Si11–H159": 3.18}, "bonded_neighbours_Å": {"Si11": "Si162 2.33, Si27 2.34, Si23 2.34, Si12 2.40", "H159": "Si162 1.48", "Si161": "H163 1.48, H170 1.49, H171 1.49, Si166 2.34", "Si162": "H159 1.48, H165 1.49, H164 1.49, Si11 2.33", "H163": "Si161 1.48"}, "loewdin_charges_e": {"Si11": 0.0, "H159": -0.06, "Si161": 0.39, "Si162": 0.41, "H163": -0.07, "mean of all atoms": 0.04}, "gap_eV": {"r²SCAN+rVV10": 1.93, "HSE06-D3(BJ)": 2.41}, "dipole_e_Å": 0.22}, {"state": "the surface after the step", "is": "a minimum", "lengths_Å": {"Si162–Si11": 2.34, "Si162–H159": 1.49, "Si11–H159": 3.18}, "stiff_vibrations_per_cm": [2154, 2201, 2211, 2214], "bonded_neighbours_Å": {"Si11": "Si162 2.34, Si27 2.34, Si23 2.34, Si12 2.40", "H159": "Si162 1.49", "Si162": "H164 1.49, H159 1.49, H165 1.49, Si11 2.34"}, "loewdin_charges_e": {"Si11": 0.0, "H159": -0.06, "Si162": 0.41, "mean of all atoms": 0.04}, "gap_eV": {"r²SCAN+rVV10": 1.93, "HSE06-D3(BJ)": 2.41}, "band_edges_from_the_vacuum_eV": {"r²SCAN+rVV10": {"highest_filled": -5.29, "lowest_empty": -3.36}, "HSE06-D3(BJ)": {"highest_filled": -5.55, "lowest_empty": -3.14}}, "dipole_e_Å": 0.23}, {"state": "the leaving gas", "is": "a molecule of Si₂H₆", "lengths_Å": {"H163–Si161": 1.48}, "stiff_vibrations_per_cm": [2208, 2215, 2215, 2217, 2225, 2226], "bonded_neighbours_Å": {"Si161": "H171 1.48, H163 1.48, H170 1.48, Si166 2.33", "H163": "Si161 1.48"}, "loewdin_charges_e": {"Si161": 0.4, "H163": -0.07, "mean of all atoms": 0.05}, "homo_lumo_gap_eV": {"r²SCAN+rVV10": 7.19, "HSE06-D3(BJ)": 7.47}}]}, "structures": {"about": "Positions in Å of the reacting groups and the atoms that hold them, with the vacuum along +z. The slab is periodic in its plane, so two bonded atoms may be printed a cell apart. The minima and saddles are r²SCAN+rVV10's.", "the path's start": "Si11 8.28 7.56 15.10; Si12 10.68 7.56 15.09; Si23 7.68 5.68 13.85; Si27 7.67 9.46 13.88; H159 7.75 7.52 16.49; Si161 7.37 10.05 19.32; Si162 9.61 9.04 18.80; H163 9.32 10.11 19.85; H164 8.55 8.05 19.22; H165 8.90 9.70 17.64; Si166 5.64 9.10 18.05; H167 4.32 9.60 18.52; H168 5.78 9.42 16.61; H169 5.67 7.62 18.22; H170 7.04 9.82 20.76; H171 7.41 11.52 19.10", "the saddle": "Si11 8.28 7.56 15.06; Si12 10.67 7.57 15.09; Si23 7.67 5.67 13.84; Si27 7.66 9.48 13.87; H159 7.75 7.44 16.48; Si161 7.02 10.09 20.33; Si162 7.71 8.00 18.48; H163 7.52 8.59 20.07; H164 6.27 8.33 18.14; H165 8.26 9.35 18.04; Si166 5.29 10.95 19.03; H167 4.77 12.21 19.62; H168 5.80 11.23 17.67; H169 4.20 9.95 18.98; H170 6.57 9.84 21.73; H171 8.25 10.91 20.37", "the path's end": "Si11 8.26 7.58 15.10; Si12 10.67 7.57 15.08; Si23 7.67 5.68 13.86; Si27 7.68 9.46 13.83; H159 7.79 6.44 18.03; Si161 8.13 12.95 18.81; Si162 7.46 7.69 17.29; H163 8.23 11.49 19.07; H164 5.99 7.89 17.31; H165 8.11 8.84 17.99; Si166 5.99 13.53 18.07; H167 5.76 14.99 18.23; H168 5.78 13.18 16.64; H169 4.96 12.80 18.87; H170 8.42 13.68 20.07; H171 9.17 13.32 17.81"}, "notes_on_the_results": {"doubts": ["The path's start lies 1.73 eV above the adsorbed complex. No path up to it was converged, so a higher saddle may lie there. Or a much easier way may start from that complex."]}, "run_times": ["relaxations with the learned potential PET-MAD and D3(BJ) (160 atoms): 22 s on 8 vCPUs (AMD EPYC).", "search for the step's paths with the learned potential PET-MAD and D3(BJ) (171 atoms): 6,645 s on 16 vCPUs (AMD EPYC).", "r²SCAN+rVV10 relaxation in our DFT code, with the learned potential PET-MAD choosing the steps, 5 runs (160 to 171 atoms): 60 to 198 s each on 16 vCPUs (AMD EPYC, Intel Xeon).", "r²SCAN+rVV10 single point in our DFT code, with a search for lower electronic states, 8 runs (160 to 171 atoms): 94 to 362 s each on 16 vCPUs (AMD EPYC, AMD EPYC 9755, Intel Xeon, Intel Xeon 6975P-C).", "r²SCAN+rVV10 relaxation of a molecule in our DFT code, with the learned potential PET-MAD choosing the steps, 2 runs (8 to 11 atoms): 22 to 45 s each on 8 vCPUs (AMD EPYC, Intel Xeon).", "r²SCAN+rVV10 single point of a molecule in our DFT code, with a search for lower electronic states, 2 runs (8 to 11 atoms): 31 to 67 s each on 8 vCPUs (AMD EPYC, Intel Xeon).", "r²SCAN+rVV10 search for saddles and their ends in our DFT code, with the learned potential PET-MAD choosing the steps (171 atoms): 1,812 s on 16 vCPUs (AMD EPYC).", "rev-vdW-DF2 single point of a molecule in our DFT code, with a search for lower electronic states, 2 runs (8 to 11 atoms): 13 to 60 s each on 8 vCPUs (AMD EPYC, Intel Xeon).", "RPBE single point of a molecule in our DFT code, with a search for lower electronic states, 2 runs (8 to 11 atoms): 8 to 23 s each on 8 vCPUs (AMD EPYC, Intel Xeon).", "HSE06-D3(BJ) single point of a molecule in our DFT code, with a search for lower electronic states, 2 runs (8 to 11 atoms): 28 to 47 s each on 8 vCPUs (AMD EPYC, Intel Xeon).", "ωB97M-V single point of a molecule in our DFT code, with a search for lower electronic states, 2 runs (8 to 11 atoms): 118 to 292 s each on 8 vCPUs (Intel Xeon).", "rev-vdW-DF2 single point in our DFT code, with a search for lower electronic states (160 atoms): 51 s on 16 vCPUs (AMD EPYC).", "RPBE single point in our DFT code, with a search for lower electronic states (160 atoms): 61 s on 16 vCPUs (AMD EPYC).", "HSE06-D3(BJ) single point in our DFT code, with a search for lower electronic states (160 atoms): 19 s on one H200.", "ωB97M-V single point in our DFT code, with a search for lower electronic states (160 atoms): 76 s on one H200.", "rev-vdW-DF2 single points on 4 structures in our DFT code, with a search for lower electronic states (171 atoms): 711 s on 16 vCPUs (Intel Xeon).", "RPBE single points on 4 structures in our DFT code, with a search for lower electronic states (171 atoms): 223 s on 16 vCPUs (AMD EPYC 9R45).", "HSE06-D3(BJ) single points on 4 structures in our DFT code, with a search for lower electronic states (171 atoms): 5,523 s on 16 vCPUs (AMD EPYC 9755).", "a run of our DFT code that needed more memory (163 atoms): 1,583 s on 16 vCPUs (AMD EPYC 9755).", "ωB97M-V single points on 4 structures in our DFT code, with a search for lower electronic states (171 atoms): 3,808 s on 32 vCPUs (AMD EPYC).", "r²SCAN+rVV10 force constants by finite differences in our DFT code, 5 runs (160 to 171 atoms): 310 to 3,385 s each on 16 vCPUs (AMD EPYC, AMD EPYC 9755, Intel Xeon 6975P-C).", "r²SCAN+rVV10 force constants by finite differences in our DFT code, 2 runs (8 to 11 atoms): 328 to 418 s each on 8 vCPUs (AMD EPYC, Intel Xeon).", "single points of a molecule or a capped cluster in HSE06-D3(BJ), ωB97M-V, r²SCAN+rVV10, in a triple-zeta basis, in our DFT code, 7 runs (8 to 25 atoms): 5 to 53 s each on 8 vCPUs (AMD EPYC, Intel Xeon).", "CCSD(T) of a molecule or a capped cluster in a triple-zeta basis, with MP2 in a quadruple-zeta one, in our DFT code, 4 runs (8 to 17 atoms): 20 to 232 s each on 8 vCPUs (AMD EPYC, Intel Xeon).", "CCSD(T) of a molecule or a capped cluster in a triple-zeta basis, with MP2 in a quadruple-zeta one, in our DFT code, 3 runs (25 atoms): 184 to 271 s each on 16 vCPUs (AMD EPYC, Intel Xeon)."]}